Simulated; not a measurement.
{"formula": "TlReO2F4", "space_group": "P-42_1m", "property": "relaxed structure and formation energy", "method": {"name": "r²SCAN+rVV10", "program": "our DFT code", "known_error": "On layered crystals in our tests, it missed measured formation enthalpies by 0.08 eV per atom and volumes by 1.9% on average; but in 131 F-rich crystals, r²SCAN+rVV10, mostly without a U, made every volume smaller than the measured one, by 6% on average. Its competing phases and elements may have used any of our builds. Put on one zero, their energies agreed within 0.13 meV per atom in nine of ten, but about one magnetic run in fifty ended in another state."}, "notes": ["A learned potential took the relaxation's first steps, and DFT finished it. No distortion of lower symmetry was looked for, except any that an order of spins or orbitals brings, so the crystal may be unstable against one.", "The values with spin–orbit coupling rest on a further run, with no atom moved. All the others leave it out. In our tests on six compounds, our DFT code and VASP differed by 0.01 eV per atom on average in the coupling's effect on the formation energy.", "The hull is built from a list of measured and predicted phases of these elements, in the same method. Most of those were relaxed by a learned potential and then loosely by DFT, which in a few left the potential's cell as it was.", "In our tests the cohesive energies of 22 transition metals missed by 0.4 eV per atom on average, and a compound carries its elements' errors in proportion.", "Without spin–orbit coupling, which lowers free atoms of Tl, Pb, Bi and Po, the cohesive energy is too high.", "A label such as F1 counts that element's sites, in the structure's order.", "The formation energy is relative to hcp Tl, hcp Re, O₂ molecules and F₂ molecules.", "Our list of phases has no other structure of this formula, so none was compared.", "The gap of a halide in r²SCAN+rVV10 is typically 25 to 35% too narrow, by our tests.", "With spin–orbit coupling a gap in r²SCAN+rVV10 is usually too narrow, so it needn't be nearer the real one than the gap without."], "structure": {"cell": {"a": 5.24, "c": 10.127}, "sites": [["Tl", "2c", 0, 0.5, 0.0903], ["Re", "2c", 0, 0.5, 0.6778], ["O", "4e", 0.1786, 0.6786, 0.5752], ["F", "4e", 0.1664, 0.6664, 0.8358], ["F", "4e", 0.251, 0.751, 0.2896]], "relaxed_in": "r²SCAN+rVV10", "before_relaxation": {"source": "a guess, made by putting other elements into another crystal's structure, and relaxing or resizing it with learned potentials", "space_group": "P-42_1m", "cell": {"a": 5.602, "c": 9.768}, "sites": [["Tl", "2c", 0, 0.5, 0.1047], ["Re", "2c", 0, 0.5, 0.6836], ["O", "4e", 0.1673, 0.6673, 0.5769], ["F", "4e", 0.1568, 0.6568, 0.8462], ["F", "4e", 0.2667, 0.7667, 0.2848]]}}, "values": {"formation_energy_eV_per_atom": -2.122, "energy_above_hull_meV_per_atom": 23, "cohesive_energy_eV_per_atom": 4.57, "band_gap_eV": 2.99, "gap_is_direct": false, "least_direct_gap_eV": 3.08, "density_g_per_cm3": 5.96, "volume_Å3_per_atom": 17.38, "magnetic_order": "none", "formation_energy_with_spin_orbit_eV_per_atom": -2.086, "band_gap_with_spin_orbit_eV": 2.89, "least_direct_gap_with_spin_orbit_eV": 2.92, "dimensions_of_bonding": 2, "is_polar": false, "nearest_neighbours_Å": {"Re–O": 1.68, "Re–F": 1.87, "Tl–F": 2.58}, "neighbours": {"Tl": "6 F (2 at 2.58, 2 at 2.74 and 2 at 2.86 Å)", "Re": "2 O at 1.68 Å (104° apart) and 4 F (2 at 1.87 and 2 at 2.02 Å) [ReO₂F₄ octahedron, uneven bonds, angles 75 to 104°]", "O": "1 Re at 1.68 Å", "F1": "1 Re at 2.02 Å and 2 Tl at 2.58 and 2.86 Å", "F2": "1 Re at 1.87 Å and 1 Tl at 2.74 Å (Re–F–Tl 143°)"}, "lowest_mixture_of_other_formulas": [{"formula": "TlRe2O4F7", "space_group": "P2/c", "share_of_atoms": 0.875, "formation_energy_eV_per_atom": -2.182, "structure_is_by_analogy": true}, {"formula": "TlF", "space_group": "Pbcm", "share_of_atoms": 0.125, "formation_energy_eV_per_atom": -1.889, "structure_is_from": "the Materials Project"}], "energy_above_that_mixture_meV_per_atom": 23}, "notes_on_the_results": {"notes": ["Through its 6 F, Tl shares an edge with 1 Re, and corners with 4 Tl (Tl–F–Tl 99°) and 4 Re. Through its 2 O and 4 F, Re shares an edge with 1 Tl, and corners with 4 Tl.", "The strongest bonds, judged by their lengths, form layers, and the shortest contact between those is O–F at 2.94 Å.", "No moments survive from a start with parallel spins.", "The band gap is indirect, from a point near k = (0.28, 0, 0.46) to M. The least direct gap lies at a point near k = (0.31, 0, 0.49). Here k is in the reciprocal axes of the conventional cell."]}, "run_times": {"relaxation_and_ground_state": ["The learned potential PET-MAD, first guess at the structure, which DFT may not use (16 atoms): 15 s on 4 vCPUs (AMD EPYC).", "Our DFT code, r²SCAN+rVV10 single point, 2 runs (16 atoms): 11 s (32 k-points) and 20 s (36 k-points, spin-polarised) on 4 vCPUs (Intel Xeon).", "Our DFT code, r²SCAN+rVV10 relaxation, 2 runs (16 atoms, 36 k-points): 9 s (2 steps) and 36 s (11 steps) on 4 vCPUs (Intel Xeon).", "Our DFT code, r²SCAN+rVV10 relaxation (16 atoms, 150 k-points, 2 steps): 8 s on 16 vCPUs (AMD EPYC).", "Our DFT code, r²SCAN+rVV10 single point with band energies (16 atoms, 36 k-points, bands at 45 k-points): 6 s on 16 vCPUs (AMD EPYC).", "Our DFT code, r²SCAN+rVV10 single point with band energies, 2 runs (16 atoms, 36 k-points): 18 s (bands at 15 k-points) and 36 s (bands at 22 k-points) on 4 vCPUs (Intel Xeon).", "Our DFT code, r²SCAN+rVV10+SOC single point with band energies, 2 runs (16 atoms, 32 k-points): 13 s (bands at 14 k-points) and 33 s (with a search for the band edges over many further k-points) on 16 vCPUs.", "Together these used 26 vCPU-minutes."]}}